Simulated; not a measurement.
{"formula": "Na2LiCrH6", "space_group": "Fm-3m", "property": "Bader charges", "method": {"name": "r²SCAN, with Bader's analysis of the density", "program": "our DFT code", "known_error": "In our tests on over 100 crystals, our DFT code's and VASP's mean charges of an element differed by 0.01 e in the median, and by about 0.3 e at most, in perchlorates, where our DFT code's match a calculation with all the electrons."}, "notes": ["A Bader charge is not an oxidation state: in a salt it's usually smaller, and in an alloy it also counts how the atoms share the space.", "Our own script averages the atoms' charges, and gives any maximum of the density on a bond between two like atoms of a non-metal or metalloid to those atoms.", "The remaining notes are on the crystal's structure and ground state.", "r²SCAN can choose the wrong magnetic order, or give one to a crystal that really has none."], "caution": "The crystal's structure or ground state is in some doubt; see the notes after the results.", "structure": {"cell": {"a": 7.31}, "sites": [["Na", "8c", 0.25, 0.25, 0.25], ["Li", "4a", 0, 0, 0], ["Cr", "4b", 0.5, 0.5, 0.5], ["H", "24e", 0.265, 0, 0]], "relaxed_in": "r²SCAN", "starting_structure": "a calculated one from the Alexandria database"}, "values": {"mean_charges_e": {"Na": 0.86, "Li": 0.88, "Cr": 1.22, "H": -0.64}, "mean_basin_volumes_Å3": {"Na": 9.0, "Li": 3.5, "Cr": 11.1, "H": 10.8}}, "ground_state": {"method": "r²SCAN", "program": "our DFT code", "energy_above_hull_meV_per_atom": 0, "magnetic_order": "antiferromagnetic"}, "notes_on_the_results": {"notes": ["The remaining notes are on the crystal's structure and ground state.", "Without a U, the gap in r²SCAN of a compound with moments on an open d shell can be several times too narrow."]}, "run_times": {"this_property": ["Our DFT code, r²SCAN single point with Bader charges (40 atoms, 128 k-points, spin-polarised): 12 s on 16 vCPUs (AMD EPYC)."]}}